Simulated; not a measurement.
{"series": "Core levels of the products of the adsorption of the hydrogen halides on Mo(110), with half a layer of O in threefold hollows (2×1)", "what_changes": "the halogen", "about": "These values are gathered from the members' own records, and the series may have further members that aren't given here. A pair of members is compared in the methods that have both. The methods disagree on it if two put it in opposite orders, each by more than any stated margin, and it's otherwise too close to tell if one is within that margin. Signs are counted likewise. A percentage is null where the mean size is within the margin. Agreement between methods doesn't show that they're right.", "quantities": [{"quantity": "shift of the named atom's line from the free molecule's, in eV", "methods_and_checks": ["Plane-wave PAW DFT in VASP 6.6.1, as the difference of total energies with and without a core hole, corrected on a surface for the hole's periodic images. Each functional takes the same structure, which r²SCAN+rVV10 in our DFT code relaxed, mostly from a learned potential's proposal. Each element's binding energies are tied to one measured line, so the functionals' agreement on their size shows little, and it's their changes between members that test them. The runs have a frozen core, and on our test molecules r²SCAN's 2p shifts of Al, Si, P and S were on average 6 to 7% larger than all-electron PySCF's, by up to 0.6 eV, and some metals' were off by as large a share or more. A small shift whose initial- and final-state parts nearly cancel can be off by a larger one. A member with unlike atoms of an element gives the sort that its note names. Unless the quantity names an element, that atom can be of another element from one member to the next, as the one that binds comes first. Outside metals each face has its own zero, its vacuum level, so a change of binding energy between faces includes that of their potentials, and spectra wouldn't show it as it stands. Members can differ in their site and coverage, and their own records have the known errors."], "members": [{"member": "HF", "note": "1s of F, bonded to 3 Mo of the surface; counted from free HF's F bonded to H; its sort is unchecked against measurements", "r²SCAN": -4.49, "RPBE": -4.74, "PBEsol": -4.33}, {"member": "HCl", "note": "2p3/2 of Cl, bonded to 3 Mo of the surface; counted from free HCl's Cl bonded to H", "r²SCAN": -3.43, "RPBE": -3.56, "PBEsol": -3.25}, {"member": "HBr", "note": "3d5/2 of Br, bonded to 3 Mo of the surface; counted from free HBr's Br bonded to H", "r²SCAN": -3.15, "RPBE": -3.23, "PBEsol": -2.97}], "agreement": {"margin": 0.1, "all methods": {"on_each_member's_sign": {"agree": 3, "disagree": 0}, "on_each_pair's_order": {"agree": 3, "disagree": 0}}, "RPBE against r²SCAN": {"on_each_member's_sign": {"agree": 3, "disagree": 0}, "on_each_pair's_order": {"agree": 3, "disagree": 0}, "mean_difference": -0.153, "mean_absolute_difference_as_percent_of_the_mean_size": 4.2, "mean_absolute_difference_in_changes_between_members_as_percent_of_their_mean_size": 12.7}, "PBEsol against r²SCAN": {"on_each_member's_sign": {"agree": 3, "disagree": 0}, "on_each_pair's_order": {"agree": 3, "disagree": 0}, "mean_difference": 0.173, "mean_absolute_difference_as_percent_of_the_mean_size": 4.7, "mean_absolute_difference_in_changes_between_members_as_percent_of_their_mean_size": 1.5}}}, {"quantity": "shift from the substrate's own line, of a surface atom that the species has changed, in eV", "methods_and_checks": ["Plane-wave PAW DFT in VASP 6.6.1, as the difference of total energies with and without a core hole, corrected on a surface for the hole's periodic images. Each functional takes the same structure, which r²SCAN+rVV10 in our DFT code relaxed, mostly from a learned potential's proposal. Each element's binding energies are tied to one measured line, so the functionals' agreement on their size shows little, and it's their changes between members that test them. The runs have a frozen core, and on our test molecules r²SCAN's 2p shifts of Al, Si, P and S were on average 6 to 7% larger than all-electron PySCF's, by up to 0.6 eV, and some metals' were off by as large a share or more. A small shift whose initial- and final-state parts nearly cancel can be off by a larger one. A member with unlike atoms of an element gives the sort that its note names. Unless the quantity names an element, that atom can be of another element from one member to the next, as the one that binds comes first. Outside metals each face has its own zero, its vacuum level, so a change of binding energy between faces includes that of their potentials, and spectra wouldn't show it as it stands. Members can differ in their site and coverage, and their own records have the known errors."], "members": [{"member": "HF", "note": "3d5/2 of surface Mo bonded to O and 10 Mo, and to F of the species; its sort is unchecked against measurements", "r²SCAN": 0.26, "RPBE": 0.22, "PBEsol": 0.22}, {"member": "HCl", "note": "3d5/2 of surface Mo bonded to H, O and 10 Mo, and to Cl of the species", "r²SCAN": 0.38, "RPBE": 0.33, "PBEsol": 0.33}, {"member": "HBr", "note": "3d5/2 of surface Mo bonded to H, O and 10 Mo, and to Br of the species", "r²SCAN": 0.36, "RPBE": 0.31, "PBEsol": 0.3}], "agreement": {"margin": 0.1, "all methods": {"on_each_member's_sign": {"agree": 3, "disagree": 0}, "on_each_pair's_order": {"agree": 1, "disagree": 0, "too_close_to_tell": 2}}, "RPBE against r²SCAN": {"on_each_member's_sign": {"agree": 3, "disagree": 0}, "on_each_pair's_order": {"agree": 1, "disagree": 0, "too_close_to_tell": 2}, "mean_difference": -0.0467, "mean_absolute_difference_as_percent_of_the_mean_size": 14.0, "mean_absolute_difference_in_changes_between_members_as_percent_of_their_mean_size": null}, "PBEsol against r²SCAN": {"on_each_member's_sign": {"agree": 3, "disagree": 0}, "on_each_pair's_order": {"agree": 1, "disagree": 0, "too_close_to_tell": 2}, "mean_difference": -0.05, "mean_absolute_difference_as_percent_of_the_mean_size": 15.0, "mean_absolute_difference_in_changes_between_members_as_percent_of_their_mean_size": null}}}]}